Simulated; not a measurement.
{"formula": "C7H5O2I", "space_group": "P2_1", "property": "spin–orbit splittings at the band edges", "method": {"name": "r²SCAN with spin–orbit coupling", "program": "dft", "known_error": "In our tests on 11 semiconductors with no atom heavier than tellurium, r²SCAN's split-off energies were typically 5% under the measured ones (in Carrier and Wei, arXiv:cond-mat/0403409), while its gaps are usually too narrow, and its spin splittings have had only one test against measurement (Sakano et al., arXiv:1205.3005)."}, "notes": ["The bands, and so the gap, were made self-consistent with spin–orbit coupling, with no atom moved.", "Coordinates of k are in the reciprocal axes of the conventional cell.", "The remaining notes are on the crystal's structure and ground state.", "In a crystal of molecules, the gap in r²SCAN+rVV10 was typically 35 to 45% narrower than by G₀W₀ in our tests."], "structure": {"cell": {"a": 4.033, "b": 5.848, "c": 14.682, "beta": 91.42}, "sites": [["C", "2a", 0.0291, 0.0054, 0.1693], ["C", "2a", 0.0427, 1, 0.2636], ["C", "2a", 0.076, 0.3404, 0.6745], ["C", "2a", 0.1289, 0.3423, 0.8939], ["C", "2a", 0.2466, 0.1416, 0.6933], ["C", "2a", 0.3002, 0.1433, 0.8641], ["C", "2a", 0.3481, 0.0553, 0.7787], ["H", "2a", 0.0255, 0.3819, 0.6034], ["H", "2a", 0.1339, 0.1969, 0.0645], ["H", "2a", 0.1717, 0.1448, 0.2944], ["H", "2a", 0.4062, 0.0439, 0.9202], ["H", "2a", 0.4873, 0.897, 0.7788], ["O", "2a", 0.106, 0.3875, 0.977], ["O", "2a", 0.1789, 0.1807, 0.1316], ["I", "2a", 0.3869, 0.9417, 0.5804]], "relaxed_in": "r²SCAN+rVV10", "starting_structure": "a measured one from the Crystallography Open Database"}, "values": {"r²SCAN_gap_without_the_coupling_eV": 2.37, "r²SCAN_gap_with_the_coupling_eV": 2.36, "valence_top_at": "near k = (0, 0.12, 0)", "conduction_bottom_at": "zone-boundary point k = (0, 0.5, 0.5)", "valence_spin_splitting_meV": 10, "valence_spin_splitting_coefficient_α_eV_Å": 0.05, "conduction_spin_splitting_meV": 0}, "ground_state": {"method": "r²SCAN+rVV10", "program": "dft", "energy_above_hull_meV_per_atom": 301, "magnetic_order": "none"}, "notes_on_the_results": {"notes": ["Without the coupling, neither edge is a threefold level that lies clear of the other bands, so no split-off energy is given.", "Spins at the valence edge: the band's two branches lie 10 meV apart. The edge lies 0.134 Å⁻¹ from Γ, where time reversal makes them meet, and 2.9 meV higher than the band there. Near Γ they part by 2αk, with a linear coefficient α of 0.05 eV Å along [1 0 −2], under 0.05 along [0 1 0], and next to nothing at right angles to both. The spins turn the opposite way to k as k goes round the point, in Dresselhaus's pattern. Their component along any one axis makes up at most 65% of their squared length, with each direction of k weighted by its splitting squared. Rashba's pattern makes up 0% of the spins' squared length, with the same weights.", "Spins at the conduction edge: the band's two branches lie within 1 meV of each other. At the zone-boundary point k = (0, 0.5, 0.5) the level is fourfold, or nearly, so no one linear coefficient describes it."]}, "run_times": {"this_property": ["r²SCAN single point (30 atoms, 24 k-points): 18 s on 4 vCPUs (AMD EPYC).", "r²SCAN single point (30 atoms, 112 k-points): 14 s on 16 vCPUs (AMD EPYC).", "r²SCAN single point with band energies, 2 runs (30 atoms, 24 k-points): 13 s (bands at 30 k-points) and 18 s (bands at 69 k-points) on 16 vCPUs (AMD EPYC).", "r²SCAN single point with band energies (30 atoms, 24 k-points, bands at 10 k-points): 18 s on 4 vCPUs (AMD EPYC).", "r²SCAN+SOC single point with band energies (30 atoms, 24 k-points, with a search for the band edges over many further k-points): 82 s on 16 vCPUs (AMD EPYC).", "Together these used 36 vCPU-minutes."]}}